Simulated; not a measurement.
{"formula": "SrSn3Sb4", "space_group": "Pnma", "property": "electric field gradients and quadrupole couplings", "method": {"name": "r²SCAN+rVV10", "program": "dft", "known_error": "In our tests on 74 crystals, 83 quadrupole couplings of various elements lay typically 10% from the measured ones, and within 25% four times in five, though small ones can be far off."}, "notes": ["The gradients are for atoms at rest. Vzz is the tensor's principal value of largest size. A coupling is the size of eQVzz/h, for the isotope's tabulated quadrupole moment Q (Stone, IAEA, INDC(NDS)-0833, 2021). A site's number counts its element's sites in the structure's order.", "Spin–orbit coupling is left out, which can move the gradients at and beside Sn and Sb. In our tests it moved some heavy elements' by next to nothing, and Bi's in Bi₂Se₃ by over half."], "caution": "Some of these results are doubtful; see the notes after them.", "values": {"sites": {"Sr": {"Vzz_1e21_V_per_m2": -0.81, "asymmetry": 0.51, "isotope": "87Sr", "quadrupole_coupling_size_MHz": 5.97, "highest_NQR_line_MHz": 0.974}, "Sn1": {"Vzz_1e21_V_per_m2": -11.0, "asymmetry": 0.13}, "Sn2": {"Vzz_1e21_V_per_m2": 8.76, "asymmetry": 0.96}, "Sn3": {"Vzz_1e21_V_per_m2": -3.17, "asymmetry": 0.14}, "Sb1": {"Vzz_1e21_V_per_m2": 13.9, "asymmetry": 0.85, "Vzz_axis": "at 29° to its shortest bond (to Sn)", "isotope": "121Sb", "quadrupole_coupling_size_MHz": 182, "highest_NQR_line_MHz": 49.3}, "Sb2": {"Vzz_1e21_V_per_m2": -33.5, "asymmetry": 0.12, "Vzz_axis": "at 83° to its shortest bond (to Sb)", "isotope": "121Sb", "quadrupole_coupling_size_MHz": 440, "highest_NQR_line_MHz": 131}, "Sb3": {"Vzz_1e21_V_per_m2": 17.8, "asymmetry": 0.7, "Vzz_axis": "at 13° to its shortest bond (to Sn)", "isotope": "121Sb", "quadrupole_coupling_size_MHz": 233, "highest_NQR_line_MHz": 64.9}, "Sb4": {"Vzz_1e21_V_per_m2": 11.5, "asymmetry": 0.39, "Vzz_axis": "along b", "isotope": "121Sb", "quadrupole_coupling_size_MHz": 151, "highest_NQR_line_MHz": 44.2}}}, "structure": {"cell": {"a": 10.132, "b": 4.374, "c": 23.186}, "sites": [["Sr", "4c", 0.0601, 0.25, 0.1308], ["Sn", "4c", 0.2757, 0.25, 0.2501], ["Sn", "4c", 0.3501, 0.25, 0.0117], ["Sn", "4c", 0.46, 0.25, 0.8494], ["Sb", "4c", 0.0366, 0.25, 0.7675], ["Sb", "4c", 0.0712, 0.25, 0.9716], ["Sb", "4c", 0.203, 0.25, 0.5928], ["Sb", "4c", 0.2086, 0.25, 0.3735]], "relaxed_in": "r²SCAN+rVV10", "starting_structure": "a measured one from the Crystallography Open Database"}, "ground_state": {"method": "r²SCAN+rVV10", "program": "dft", "energy_above_hull_meV_per_atom": 0, "magnetic_order": "none"}, "notes_on_the_results": {"notes": ["By Löwdin's projections, Sb1's p orbital along the axis of Vzz holds 1.08 electrons, and the two across it 1.21 each on average; Sb2's p orbital along the axis of Vzz holds 1.34 electrons, and the two across it 0.99 each on average; Sb3's p orbital along the axis of Vzz holds 1.04 electrons, and the two across it 1.23 each on average. These counts move charge from anions to cations, so they compare only between sites with like neighbours, and to about 0.03 electron. In our tests such counts followed large changes of a gradient, but not always those of about 10%.", "At Sr, Sn1, Sn2 and Sn3, a coarser mesh of k-points may change the gradient by up to a quarter, or by 0.04 × 10²¹ V/m² where it is small.", "Where the asymmetry is near 1, Vzz's sign and axis say little.", "The remaining notes are on the crystal's structure and ground state.", "The ground state's bands, in r²SCAN+rVV10, touch or overlap only slightly, and that functional can close a real gap."]}, "run_times": {"this_property": ["r²SCAN+rVV10 single point with electric field gradients, 2 runs (32 atoms): 40 s (48 k-points) and 55 s (112 k-points) on 16 vCPUs (AMD EPYC).", "r²SCAN+rVV10 single point (32 atoms, 96 k-points): 1.7 min on 16 vCPUs (AMD EPYC).", "Together these used 52 vCPU-minutes."]}}